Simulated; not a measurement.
{"formula": "GdHIF", "space_group": "R-3m", "property": "effective masses", "method": {"name": "r²SCAN+rVV10 without spin–orbit coupling or phonons, as the bare bands' conductivity masses, averaged over each edge's carriers at 300 K", "program": "The DFT code and BoltzTraP2 26.3.1"}, "notes": ["A carrier's mass is the harmonic mean over directions.", "The distance to the next band is the least at one k-point, among the states within 0.1 eV of the edge.", "The masses are averaged over magnetic domains.", "Spin–orbit coupling on its heavy atoms can change the masses markedly.", "Spin–orbit coupling splits a degenerate valence top, and can make the holes' density-of-states mass lighter.", "The moments are held in their order, which a real crystal may have lost at 300 K. Another order, even of nearly the same energy, can halve or double a heavy mass.", "Values are capped at 50 mₑ. A heavier mass is only rough, and the interpolation's noise can make it far too light.", "The magnetic cell is 4 times as large as the crystal's primitive cell. That folds the bands, so the next band can be the same one, brought from another wavevector.", "The remaining notes are on the crystal's structure and ground state.", "The gap of a halide in r²SCAN+rVV10 is typically 25 to 35% too narrow, by our tests.", "With spin–orbit coupling a gap in r²SCAN+rVV10 is usually too narrow, so it needn't be nearer the real one than the gap without.", "r²SCAN+rVV10 can choose the wrong magnetic order, or give one to a crystal that really has none."], "caution": "Some of these results are doubtful; see the notes after them.", "structure": {"cell": {"a": 3.923, "c": 34.076}, "sites": [["Gd", "6c", 0, 0, 0.1165], ["H", "6c", 0, 0, 0.4509], ["I", "6c", 0, 0, 0.2815], ["F", "6c", 0, 0, 0.1854]], "relaxed_in": "r²SCAN+rVV10", "starting_structure": "a calculated one, made by putting other elements into a structure from the Materials Project or the Crystallography Open Database and relaxing it with the learned potential PET-OMat"}, "values": {"electron_mass_mₑ": "over 50", "electron_masses_by_direction_mₑ": {"in the ab plane": "over 50", "along c": "over 50"}, "electron_density_of_states_mass_mₑ": 44, "effective_density_of_conduction_states_at_300_K_per_cm3": 7.3e+21, "distance_to_the_next_conduction_band_of_its_spin_eV": 0.0, "hole_mass_mₑ": 1.6, "hole_masses_by_direction_mₑ": {"in the ab plane": 1.1, "along c": 15}, "hole_density_of_states_mass_mₑ": 3.1, "effective_density_of_valence_states_at_300_K_per_cm3": 1.4e+20, "distance_to_the_next_valence_band_of_its_spin_eV": 0.0}, "ground_state": {"method": "r²SCAN+rVV10", "program": "dft", "energy_above_hull_meV_per_atom": 41, "magnetic_order": "antiferromagnetic"}, "notes_on_the_results": {"notes": ["Electrons: 240 mₑ in the ab plane and 970 along c, with a harmonic mean of 320. Their density-of-states mass, with all bands and valleys, is 44.0 mₑ. At the edge's own wavevector, the next band of its spin lies 0.02 eV higher. Among the states within 0.1 eV of the edge, that vertical distance falls to zero.", "Two bands of one spin meet at the valence top, to within 5 meV.", "The conduction bottom is probably gadolinium's empty 4f level, as it chiefly was in 161 of the 162 similar crystals with such heavy electrons whose edges we analysed. The electrons' masses then depend strongly on where that level falls, and in one repeat a second code's was nearly three times as heavy.", "The remaining notes are on the crystal's structure and ground state.", "The ground state's band edges weren't searched for again with spin–orbit coupling, so its gap with that may be too wide."], "on_the_method": {"known_error": "We have no test on magnets or on bands as narrow as its electrons', whose masses depend strongly on the functional, and whose real carriers often hop as small polarons."}}, "run_times": {"this_property": ["r²SCAN+rVV10 single point with band energies, 9 runs (32 atoms, 128 k-points, spin-polarised): from 72 s (bands at 14 k-points) to 7.5 min (bands at 160 k-points) on 16 vCPUs, summing to 32 min.", "BoltzTraP2, band interpolation and Boltzmann transport (32 atoms, 66 bands, 474 irreducible k-points): 32 s on 4 vCPUs (Intel Xeon).", "Together these used 8.6 vCPU-hours."]}}